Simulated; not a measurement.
{"formula": "KErO2", "space_group": "R-3m", "property": "Seebeck coefficient against doping and temperature", "of": {"carriers": "holes"}, "method": {"name": "Boltzmann equation at a constant relaxation time, on HSE06's bands without spin–orbit coupling, as our own script fitted them to its levels and r²SCAN's", "program": "Our DFT code and BoltzTraP2 26.3.1", "known_error": "In our only tests with gaps over 1 eV in r²SCAN, on three oxides and TiCoSb, whose gaps reach 2.2 eV, it fell short of all 14 measured coefficients, typically by a third. Those tests were with spin–orbit coupling."}, "notes": ["BoltzTraP2 interpolated the bands from 346 k-points that symmetry leaves distinct, and misses further points near the edges by about 1 meV.", "Each mass is that of one parabolic band with as many holes and the same conductivity or Seebeck coefficient.", "The values without an axis are for grains of all orientations side by side.", "While one sign of carrier conducts, the coefficient depends on how the relaxation time changes with energy, and not on its length. The second set of values has scattering in proportion to the density of states, which in doped crystals missed measurements by more, nearly always falling short, and sometimes had the wrong sign.", "Doping only moves the Fermi level in the static crystal's bands, which is crude at 10²¹ per cm³. Phonon drag and polarons are left out, and whether the crystal can be so doped or so heated isn't calculated.", "The remaining notes are on the crystal's structure and ground state.", "Er is calculated as trivalent, with its 4f electrons held in the core, so their moment and levels are left out. Its PAW file is pslibrary's, regenerated with an added f projector that was set by agreement with VASP.", "The gap in r²SCAN is usually too narrow, but the 4f levels that are left out, above all Pr's and Tb's, can really lie inside a wide gap, and make the real one narrower still."], "caution": "Some of these results are doubtful; see the notes after them.", "values": {"net_doping_per_cm3": [1e+18, 1e+19, 1e+20, 1e+21], "seebeck_coefficient_microvolt_per_K": {"300 K": [685, 488, 298, 153], "600 K": [821, 622, 426, 239], "900 K": [881, 683, 485, 291]}, "seebeck_coefficient_with_scattering_by_density_of_states_microvolt_per_K": {"300 K": [584, 387, 196, 40], "600 K": [711, 512, 316, 136], "900 K": [792, 594, 396, 209]}, "seebeck_coefficient_by_axis_microvolt_per_K": {"a": {"300 K": [684, 486, 296, 149], "600 K": [817, 619, 422, 236], "900 K": [879, 681, 483, 289]}, "c": {"300 K": [698, 501, 315, 187], "600 K": [848, 650, 453, 265], "900 K": [897, 699, 501, 305]}}, "conductivity_over_relaxation_time_1e18_per_ohm_m_s": {"300 K": [0.015, 0.15, 1.5, 13], "600 K": [0.01, 0.1, 1.0, 9.3], "900 K": [0.0078, 0.078, 0.78, 7.5]}, "conductivity_over_relaxation_time_by_axis_1e18_per_ohm_m_s": {"a": {"300 K": [0.021, 0.21, 2.1, 17], "600 K": [0.014, 0.14, 1.4, 12], "900 K": [0.01, 0.1, 1.0, 9.8]}, "c": {"300 K": [0.004, 0.04, 0.39, 3.6], "600 K": [0.0032, 0.032, 0.32, 3.1], "900 K": [0.0028, 0.028, 0.27, 2.7]}}, "fermi_level_below_the_valence_band_top_eV": {"300 K": [-0.13, -0.07, -0.01, 0.07], "600 K": [-0.35, -0.23, -0.11, 0.01], "900 K": [-0.6, -0.42, -0.24, -0.06]}, "conductivity_mass_in_electron_masses": {"300 K": [1.8, 1.8, 1.9, 2.2], "600 K": [2.8, 2.8, 2.8, 3.0], "900 K": [3.6, 3.6, 3.6, 3.8]}, "seebeck_mass_in_electron_masses": {"300 K": [4.4, 4.4, 4.6, 6.3], "600 K": [6.3, 6.3, 6.4, 6.7], "900 K": [6.7, 6.7, 6.7, 6.8]}, "highest_power_factor_over_relaxation_time_1e10_W_per_m_K2_s": {"300 K": 30, "600 K": 53, "900 K": 63}, "doping_at_that_power_factor_per_cm3": {"300 K": 1e+21, "600 K": 1e+21, "900 K": 1e+21}, "seebeck_coefficient_at_that_power_factor_microvolt_per_K": {"300 K": 153, "600 K": 239, "900 K": 291}, "gap_of_these_bands_eV": 5.64}, "structure": {"cell": {"a": 3.409, "c": 18.545}, "sites": [["K", "3a", 0, 0, 0], ["Er", "3b", 0, 0, 0.5], ["O", "6c", 0, 0, 0.2282]], "relaxed_in": "r²SCAN", "starting_structure": "a calculated one from the Materials Project"}, "ground_state": {"method": "r²SCAN", "program": "our DFT code", "energy_above_hull_meV_per_atom": 0, "magnetic_order_without_4f_moments": "none"}, "notes_on_the_results": {"notes": ["The bands are r²SCAN's, corrected by a fit to HSE06's own levels at 62 k-points. Near the edges the fit misses a point that is left out of it by about 1 meV, on average.", "The bands have a gap of 5.64 eV, against a gap of 4.59 eV in r²SCAN. The 4f electrons of Er are held in the core. That leaves out their moments, which would scatter the carriers, and their levels, which may lie in the gap and trap them.", "Within 0.3 eV of their top, the valence bands have maxima at Γ (one valley, shared by 2 bands), at a point near k = (0.27, 0, 0.94) (6 valleys, 0.09 eV lower), at a point near k = (0.14, 0, 0.02) (6 valleys, 0.20 eV lower) and at a point near k = (0.07, 0.01, 0.01) (one valley, 0.24 eV lower). Here k is in the reciprocal axes of the conventional cell. Valleys with a barrier of under 15 meV between them count as one.", "These bands leave out spin–orbit coupling, which our DFT code can't give with the PAW files that we made to hold 4f in the core. It would change the coefficient wherever it splits or moves a band's edge, and may well split the holes', which several bands share. In VASP's r²SCAN, the bands have a gap of 4.55 eV with it, and a gap of 4.60 eV without.", "The highest power factor is sought among the dopings of 10¹⁷ to 10²¹ per cm³ that give the coefficient the carriers' own sign, and leave the Fermi level within 0.5 eV of the gap. At 300, 600 and 900 K it is still rising at one of those limits.", "The remaining notes are on the crystal's structure and ground state.", "Learned potentials relaxed some other structures of this formula and put them higher, and DFT didn't calculate them, so one may still be lower."]}, "run_times": {"this_property": ["Our DFT code, r²SCAN single point with band energies, 5 runs (4 atoms, 196 k-points): from 4 s (bands at 14 k-points) to 14 s (bands at 199 k-points) on 4 vCPUs (AMD EPYC), summing to 34 s.", "Gaussian-process model of a hybrid's correction to the bands, 3 runs: 1 s each on 4 vCPUs (Intel Xeon), summing to 3 s.", "Our DFT code, HSE06 single point with band energies, 2 runs (4 atoms, 100 k-points, light settings): 59 s (bands at 20 k-points) and 1.9 min (bands at 28 k-points) on 16 vCPUs (AMD EPYC).", "BoltzTraP2, band interpolation and Boltzmann transport (4 atoms, 5 bands, 346 irreducible k-points): 8 s on 4 vCPUs (Intel Xeon).", "BoltzTraP2, band interpolation and search for valleys (4 atoms, 5 bands, 346 irreducible k-points): 5 s on 4 vCPUs (Intel Xeon).", "Together these used 49 vCPU-minutes."]}}